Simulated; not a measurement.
{"formula": "Ca2As", "space_group": "Cmcm", "property": "magnetic ground state among collinear orders", "method": {"name": "r²SCAN+rVV10", "program": "dft", "known_error": "On insulators without a U in our tests, it told rightly whether a magnet has a net moment or is an antiferromagnet in 124 of 135, missed measured ordered moments by 0.4 μB on average, and gave an order to 9 of 22 that really have none. Its competing phases and elements may have used any of our builds. Put on one zero, their energies agreed within 0.13 meV per atom in nine of ten, but about one magnetic run in fifty ended in another state."}, "notes": ["The moments are spins alone, and a site's is that within a sphere whose radius is about 0.4 of its atom's shortest bond.", "A label such as Ca1 counts that element's sites, in the structure's order."], "caution": "Some of these results are doubtful; see the notes after them.", "values": {"magnetic_order": "antiferromagnetic", "kind_of_order_is_decided_in_this_method": true, "net_moment_μB_per_formula_unit": 0.0, "site_moments_μB": {"Ca1": [0.11, -0.11, 0.0], "Ca2": [0.07, -0.07]}, "list_of_orders": [{"order": "the ground state's order", "energy_meV_per_magnetic_atom": -22}, {"order": "parallel spins", "energy_meV_per_magnetic_atom": 0}, {"order": "no moments", "energy_meV_per_magnetic_atom": 107}]}, "structure": {"cell": {"a": 4.168, "b": 12.44, "c": 6.516}, "sites": [["Ca", "4a", 0, 0, 0], ["Ca", "4c", 0, 0.2845, 0.25], ["As", "4c", 0, 0.6175, 0.25]], "relaxed_in": "r²SCAN+rVV10", "starting_structure": "a calculated one from the Alexandria database"}, "ground_state": {"method": "r²SCAN+rVV10", "program": "dft", "energy_above_hull_meV_per_atom": 84}, "notes_on_the_results": {"notes": ["By their coarse meshes of k-points, the list's energies can be several meV off.", "Another structure of this formula, one from the Materials Project in space group I4/mmm, lies 37 meV per atom below the crystal.", "Spins are parallel out to 3.77 Å, and opposed in all of the Ca1–Ca2 pairs at 3.90 Å and in half of the Ca2–Ca2 pairs at 3.96 Å.", "This is the lowest state found from seven collinear starts. The list's distances and energies, per magnetic atom, are from rougher runs with fewer k-points, on the structure relaxed from parallel spins. With the two compared states relaxed and with the full k-points, this state lies 22 meV per magnetic atom below parallel spins. Most of the moment lies outside the spheres of the atoms that count as magnetic, so these energies aren't couplings between those atoms' spins. The list leaves out further states, from −8.0 up. In the list, the states at 0 and +107 are metals. The atoms that count as magnetic here are 3/4 of the Ca.", "In r²SCAN+rVV10, a gap as narrow as this crystal's is often half the real one, or less."]}}